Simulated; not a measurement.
{"formula": "Pd2AuIn", "space_group": "P4/mmm", "property": "band gap", "method": {"name": "HSE06, without phonons or spin–orbit coupling", "program": "dft", "known_error": "In our tests HSE06 closed several narrow gaps, of up to 0.3 eV, and an optical one of 0.75 eV. A zero can also be false where the real crystal has a lower symmetry."}, "values": {"band_gap_eV": 0.0, "band_gap_with_spin_orbit_eV": null}, "structure": {"cell": {"a": 4.141, "c": 3.875}, "sites": [["Pd", "2e", 0, 0.5, 0.5], ["Au", "1a", 0, 0, 0], ["In", "1c", 0.5, 0.5, 0]], "relaxed_in": "r²SCAN", "starting_structure": "a calculated one from the Alexandria database"}, "ground_state": {"method": "r²SCAN", "program": "dft", "energy_above_hull_meV_per_atom": 0, "band_gap_eV": 0.0, "band_gap_with_spin_orbit_eV": 0.0, "magnetic_order": "none"}, "notes_on_the_results": {"notes": ["HSE06 with spin–orbit coupling wasn't run, since so plain a metal would have no gap with it either."]}, "run_times": {"this_property": ["HSE06 single point with band energies (4 atoms, 250 k-points, bands at 2 k-points): 13 s on 16 vCPUs (AMD EPYC)."]}}